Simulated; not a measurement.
{"formula": "BaZnBiAs", "space_group": "I4/mmm", "property": "optical response and colour of a metal", "method": {"name": "r²SCAN+rVV10", "program": "dft", "known_error": "In our tests on 21 metals, its reflectance near 633 nm missed the measured one by 4 percentage points in the median, but by 19 to 28 in copper, TiN and AuAl₂, and in an earlier test by 38 in VN."}, "notes": ["The spectrum is that of independent particles, without local fields or spin–orbit coupling. The free electrons' damping isn't calculated, but taken as 0.1 eV. The transitions between bands are smeared by 0.1 eV, and their lifetimes, which would smooth peaks and dips, are left out.", "A reflectance is a flat surface's at normal incidence, and the colour is that of its mirror reflection in daylight. They and ε are means over polarisations. The film is free-standing and has that mean ε, and the sunlight is AM1.5G. The sphere is far smaller than the wavelength, and a value for a range is a mean over photon energy. The dip is the lowest clear local minimum from 390 to 750 nm, and its place is only rough.", "The lowest plasmon is taken as the first energy at which ε₁ rises through zero with an ε₂ under 2, or under 5 if that zero is sharp. The strongest peak of energy loss can lie far higher. Over 8 eV ε₁ often grazes zero, so the plasmon can be many eV wide, and another zero could have counted. Its energy hasn't been tested against measurement."], "values": {"unscreened_plasma_energy_of_free_electrons_eV": 4.06, "least_unscreened_plasma_energy_over_polarisations_eV": 1.14, "polarisation_of_plasmon_and_onset": "across c", "lowest_plasmon_eV": 12.21, "interband_onset_eV": null, "reflectance_percent": {"450 nm": 36, "550 nm": 26, "633 nm": 37, "650 nm": 39}, "permittivity_at_633_nm": {"ε1": 3.2, "ε2": 4.9}, "dip_in_reflectance": {"wavelength_nm": 550, "reflectance_percent": 26}, "interband_ε2": {"0.5 eV": 27, "0.75 eV": 12, "1 eV": 5.6, "1.25 eV": 3.5, "1.5 eV": 4.2, "2 eV": 4.7, "3 eV": 12, "5 eV": 10}, "colour_CIELAB": {"L*": 60, "a*": 11, "b*": -9, "C*": 14}, "sunlight_absorbed_by_an_opaque_piece_percent": 50, "daylight_through_a_10_nm_film_percent": 58, "width_of_hyperbolic_range_eV": 1.16, "absorption_of_a_small_sphere_in_water_um2_per_um3": {"400 to 700 nm": 15, "700 to 1350 nm": 8.5}, "mean_interband_ε2_from_800_to_2500_nm": 8.5}, "structure": {"cell": {"a": 4.418, "c": 23.024}, "sites": [["Ba", "4e", 0, 0, 0.1262], ["Zn", "4d", 0, 0.5, 0.25], ["Bi", "4c", 0, 0.5, 0], ["As", "4e", 0, 0, 0.3103]], "relaxed_in": "r²SCAN+rVV10", "starting_structure": "a calculated one, made by putting other elements into a structure from the Materials Project or the Crystallography Open Database and relaxing it with the learned potential PET-OMat"}, "ground_state": {"method": "r²SCAN+rVV10", "program": "dft", "energy_above_hull_meV_per_atom": 41, "magnetic_order": "none"}, "notes_on_the_results": {"notes": ["The free electrons' plasma energy is 4.06 eV (4.9 across c and 1.1 along c). The plasmon is given for light polarised across c, where the crystal conducts best. That polarisation's ε₁ first rises through zero at 2.05 eV, but with an ε₂ of 4.7 that is too damped to count as a plasmon. With such a loss a zero counts only if its width is under a fifth of its energy, and this one's width is 0.57 eV. The lowest zero that is sharp, or has little loss, is the plasmon at 12.21 eV.", "Up to 8 eV, the mean ε₂ of the transitions between bands has a local peak of 16 at 3.4 eV. For light polarised across c, the ε₂ of the transitions between bands is already over 1 at 0.3 eV, the lowest energy that is looked at, so no onset is given. A clear window, in which it stays under 1 just above the plasmon, is looked for only where the plasmon lies under 5 eV.", "At 633 nm, by axis, ε is −1.4 + 5.2i across c and 12 + 4.5i along c. Depending on the polarisation, it reflects 39% across c and 33% along c, a contrast of 6 points.", "Between 0.5 and 5 eV, a small sphere of it in water absorbs with its most prominent peak at 1.96 eV, where its cross-section for each volume is 24 μm² per μm³ and ε is −1.4 + 5.1i for the polarisation that absorbs most. By 5 eV that cross-section has risen further, to 55. The sphere's plasmon needs ε₁ near −3.5 and a small ε₂.", "From 0.47 eV to 1.63 eV the crystal is hyperbolic: ε₁ is negative for one polarisation and positive for another, and in both larger in size than ε₂. The loss matters least at 1.12 eV, where ε is −26 + 6.6i across c and 11 + 1.9i along c. Its lower end is set by the positive ε₁, and just beyond it ε is 4.2 + 4.5i along c. Its upper end is set by the negative ε₁, and just beyond it ε is −5.4 + 5.4i across c.", "The remaining notes are on the crystal's structure and ground state.", "Spin–orbit coupling takes the ground state's density of states at the Fermi level from 0.12 to 0.17 per eV per atom."]}, "run_times": {"this_property": ["r²SCAN+rVV10 single point with independent-particle optics (8 atoms, 256 k-points, 72 empty bands, k·p interpolation between the k-points): 15 min on 4 vCPUs (AMD EPYC)."]}}